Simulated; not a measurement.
{"film": "amorphous Ga–Zn oxide (Ga:Zn = 1:1)", "defect": "an oxygen vacancy", "method": "Plane-wave PAW DFT in VASP 6.6.1, with the potentials In_d, Ga_d_GW, Zn, O and H, at 450 eV, in a periodic amorphous cell of about 72 metal atoms, made self-consistent at the one k-point (¼, ¼, ¼). Each run begins with a rough one in PBEsol, which in a charged cell gives a BRMIX warning, as it starts from neutral atoms. Every run is a single point at a structure that r²SCAN relaxed in our DFT code, in a cell that a learned potential had quenched. A defect's structure is a minimum from a search about one site. It needn't be the lowest there, nor its charge the stable one. The cell has one defect for about 100 O, and a uniform background cancels any charge. Its O are matched to the perfect film's by the least movement, which also names any vacant site, and a distance from the defect is from the nearest of that site and its H. r²SCAN and LAK are meta-GGAs, and HSE06 is a screened hybrid. A hyperfine coupling, as ESR or ENDOR sees it, is between the cell's one unpaired electron and a nucleus, with the atoms at rest, scalar relativity and no spin–orbit coupling. It has an isotropic (Fermi contact) part and a dipolar one, and its principal values include both. The core's polarisation is included for O, and left out for the metals. The nuclear g-factors are 5.586 for ¹H, −0.758 for ¹⁷O, 1.231 for ¹¹⁵In, 1.344 for ⁶⁹Ga and 0.350 for ⁶⁷Zn, from PySCF's table. An atom's spin is that within its own sphere, so the atoms' spins add up to less than one, and H's small sphere holds only about 37% of a neutral H atom's. The spread is the share of the atoms over which the spin lies, by the participation ratio of their spins' sizes. The pattern's standard deviation is that in field of all the ESR lines together, resolved splittings included, from the couplings of all the cell's In, Ga and H, taken as those isotopes, over all directions, at a g of 2 and in a much greater field. It isn't one line's width, and where one nucleus gives most of it, ESR may see separate lines. In, Ga and Zn count as bonded to O within 2.65, 2.35 and 2.5 Å, and to H within 2.45, 2.2 and 2.25, and H to O within 1.3.", "film's_making": "The film is modelled by 8 cubic, periodic and stoichiometric cells of 162 atoms, with no surface and no hydrogen of their own. A learned potential cooled each from a melt, at 10 K/ps from 1,900 to 700 K, at no pressure. r²SCAN relaxed the cells to zero pressure, though a cube keeps a shear stress of about 1 GPa, and aged them: it put a vacancy (neutral, and +2) or a proton at each O, or a hydride beside each metal atom, relaxed, undid that and relaxed again, and kept any form that was over 0.04 eV lower with no O–O or metal–metal bond. A wider search can still find lower ones. A sputtered or ALD film isn't made so, and its structure may differ.", "known_errors": "Such a form is almost never the stable one, and many sites have none. Of about 2,100, 99% lay over the mean of the two neighbouring charges in HSE06, and a neutral H atom by 1.7 to 3.2 eV. In eight small radicals in r²SCAN, each element's largest principal values were on average within 3% of those of PySCF with all electrons. In another, whose spin lies in a p orbital of O, r²SCAN's isotropic part there was 50% too large, and HSE06's 4%. At a Zn with spin in its d shell, the core's term that is left out can exceed the isotropic coupling. In six defects' cells in r²SCAN, four k-points moved the largest isotropic coupling by at most 3%, though in three the gap closed, so a larger cell, which wasn't tried, might not hold the electron so. LAK's and HSE06's values are at r²SCAN's structure, and would differ at their own. No second code has repeated a film.", "lab_check": "Against the largest principal values at ten nuclei, of interstitial Zn in ZnSe, H in CaF₂, muonium in MgO and the radicals ZnH, GaO and InO, HSE06's median miss was 5%, with eight within 30%, which passes our bars of 15% and three quarters. r²SCAN's was 5%, and LAK's 6%. But the only Ga and In among them, in GaO and InO, were 46 and 68% too small in HSE06, 30 and 44% in r²SCAN, and 10 and 12% in LAK. We found no measured coupling of a vacancy, or in a film.", "series": "Hyperfine couplings: oxygen vacancies in amorphous Ga–Zn oxide (Ga:Zn = 1:1)", "cell": {"name": "cell 1, site 118", "atoms_with_no_defect": "Ga36 Zn36 O90", "side_Å": 12.61, "film's_density_g/cm³": 5.17}, "charge": "+1", "metals_about_the_vacant_site_in_the_perfect_film": "Ga2Zn", "atoms_within_4_Å_of_the_defect_or_described_below,_by_their_numbers_in_this_cell,_xyz_in_Å": "the vacant site: 0.00 0.00 0.00; Ga 19: 0.41 0.49 1.69; Zn 49: -1.09 1.78 -1.43; Ga 33: -0.42 -2.60 -0.78; O 86: -1.47 -2.37 0.73; O 152: -2.75 0.98 -0.80; O 114: 2.26 0.76 1.94; O 85: -0.30 -0.67 3.00; O 96: -1.57 -1.72 -2.04; O 145: 2.29 0.10 -2.14; O 159: 1.37 -2.50 -1.34; O 95: -0.44 0.80 -3.04; O 146: -0.25 2.10 2.39; O 141: -0.52 3.24 -0.40; Zn 48: -3.13 -0.63 -1.76; Ga 26: 2.98 -1.56 -1.65; Ga 0: 1.17 0.07 -3.59; Zn 47: -2.22 -0.97 3.02; Ga 35: -0.54 3.61 1.38; Zn 54: -3.63 1.25 0.85; O 73: 2.76 -2.21 1.79; Ga 17: 0.53 -1.90 4.13; Ga 18: -0.37 2.58 4.20; Zn 63: 2.40 0.34 3.85", "electrons": "one more than O²⁻, OH⁻, H⁻ and H₂ need", "spin's_spread": {"r²SCAN": 0.02, "LAK": 0.022, "HSE06": 0.018}, "atom_with_the_most_spin_in_its_sphere": {"r²SCAN": "Ga 19", "LAK": "Ga 19", "HSE06": "Ga 19"}, "nuclei,_which_are_any_H_and_the_atoms_with_the_most_spin_or_contact_density": [{"nucleus": "⁶⁹Ga of atom 19", "neighbours": "O at 1.88, 1.88 and 1.89 Å; nearest metal Zn at 2.94 Å", "from_the_defect_Å": 1.81, "in_the_perfect_film": "O at 1.83, 1.86, 1.86 and 1.86 Å; nearest metal Zn at 2.90 Å", "moved_from_there_Å": 0.07, "spin_in_s,_p_and_d": {"r²SCAN": "0.177 0.131 -0.001", "LAK": "0.178 0.125 -0.003", "HSE06": "0.184 0.132 0.003"}, "isotropic_coupling_MHz": {"r²SCAN": 3467, "LAK": 3550, "HSE06": 3555}, "principal_values_MHz": {"r²SCAN": [3386, 3387, 3626], "LAK": [3466, 3467, 3715], "HSE06": [3472, 3473, 3720]}}, {"nucleus": "¹⁷O of atom 114", "neighbours_(and_how_many_O_each_metal_has)": "Ga at 1.86 Å (4 O), Ga at 1.88 Å (3 O), Zn at 1.96 Å (4 O)", "from_the_defect_Å": 3.07, "in_the_perfect_film": "Ga at 1.86 Å (4 O), Ga at 1.87 Å (4 O), Zn at 1.96 Å (4 O)", "moved_from_there_Å": 0.05, "spin_in_s,_p_and_d": {"r²SCAN": "0.008 0.054 0.000", "LAK": "0.008 0.059 0.000", "HSE06": "0.008 0.052 0.000"}, "isotropic_coupling_MHz": {"r²SCAN": -70.0, "LAK": -71.5, "HSE06": -69.2}, "principal_values_MHz": {"r²SCAN": [-58.7, -59.1, -92.1], "LAK": [-60.5, -60.6, -93.5], "HSE06": [-58.0, -58.6, -91.0]}}, {"nucleus": "¹⁷O of atom 85", "neighbours_(and_how_many_O_each_metal_has)": "Ga at 1.87 Å (4 O), Ga at 1.89 Å (3 O), Zn at 1.94 Å (4 O)", "from_the_defect_Å": 3.09, "in_the_perfect_film": "Ga at 1.86 Å (4 O), Ga at 1.87 Å (4 O), Zn at 1.96 Å (4 O)", "moved_from_there_Å": 0.07, "spin_in_s,_p_and_d": {"r²SCAN": "0.008 0.044 0.000", "LAK": "0.008 0.048 0.000", "HSE06": "0.009 0.043 0.000"}, "isotropic_coupling_MHz": {"r²SCAN": -74.2, "LAK": -74.0, "HSE06": -74.9}, "principal_values_MHz": {"r²SCAN": [-65.0, -65.2, -92.5], "LAK": [-64.7, -65.1, -92.1], "HSE06": [-65.5, -66.1, -93.2]}}, {"nucleus": "⁶⁹Ga of atom 17", "neighbours": "O at 1.80, 1.84, 1.87 and 1.87 Å; nearest metal Zn at 2.93 Å", "from_the_defect_Å": 4.58, "in_the_perfect_film": "O at 1.80, 1.84, 1.87 and 1.87 Å; nearest metal Zn at 2.95 Å", "moved_from_there_Å": 0.04, "spin_in_s,_p_and_d": {"r²SCAN": "0.004 0.004 0.001", "LAK": "0.003 0.004 0.001", "HSE06": "0.003 0.004 0.001"}, "isotropic_coupling_MHz": {"r²SCAN": 70.9, "LAK": 63.2, "HSE06": 63.3}, "principal_values_MHz": {"r²SCAN": [67.8, 68.0, 77.1], "LAK": [59.9, 60.0, 69.6], "HSE06": [60.3, 60.5, 69.3]}}, {"nucleus": "⁶⁹Ga of atom 18", "neighbours": "O at 1.81, 1.84, 1.84 and 1.87 Å; nearest metal Ga at 3.00 Å", "from_the_defect_Å": 4.94, "in_the_perfect_film": "O at 1.81, 1.84, 1.85 and 1.89 Å; nearest metal Ga at 3.01 Å", "moved_from_there_Å": 0.11, "spin_in_s,_p_and_d": {"r²SCAN": "0.003 0.004 0.001", "LAK": "0.003 0.004 0.001", "HSE06": "0.003 0.004 0.001"}, "isotropic_coupling_MHz": {"r²SCAN": 64.9, "LAK": 59.7, "HSE06": 59.9}, "principal_values_MHz": {"r²SCAN": [61.3, 61.8, 71.5], "LAK": [55.9, 56.4, 66.7], "HSE06": [56.3, 56.8, 66.4]}}, {"nucleus": "⁶⁷Zn of atom 63", "neighbours": "O at 1.91, 1.96, 1.99 and 2.17 Å; nearest metal Ga at 2.85 Å", "from_the_defect_Å": 4.55, "in_the_perfect_film": "O at 1.92, 1.96, 2.00 and 2.16 Å; nearest metal Ga at 2.84 Å", "moved_from_there_Å": 0.06, "spin_in_s,_p_and_d": {"r²SCAN": "0.003 0.002 0.000", "LAK": "0.003 0.002 0.001", "HSE06": "0.002 0.002 0.000"}, "isotropic_coupling_MHz": {"r²SCAN": 12.7, "LAK": 11.8, "HSE06": 10.4}, "principal_values_MHz": {"r²SCAN": [12.1, 12.3, 13.6], "LAK": [11.2, 11.4, 12.7], "HSE06": [9.9, 10.0, 11.2]}}], "ESR_pattern's_standard_deviation_mT": {"whole": {"r²SCAN": 138.6, "LAK": 141.9, "HSE06": 142.1}, "without_the_nucleus_that_adds_most": {"r²SCAN": 3.9, "LAK": 3.5, "HSE06": 3.5}}, "run_times": ["r²SCAN single point with spin, and hyperfine couplings, in VASP (161 atoms): 915 s on 16 vCPUs (Intel Xeon).", "LAK single point with spin, and hyperfine couplings, in VASP (161 atoms): 899 s on 16 vCPUs (Intel Xeon).", "HSE06 single point with spin, and hyperfine couplings, in VASP (161 atoms): 3,141 s on 32 vCPUs (Intel Xeon)."]}